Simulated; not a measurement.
{"formula": "ZnMn2O4", "space_group": "I4_1/amd", "property": "relaxed structure and ground state", "method": {"name": "r²SCAN+D3", "program": "dft", "in_general": "The crystal is relaxed with density functional theory in a plane-wave PAW code, using r²SCAN+D3, with spin. That is r²SCAN, a meta-GGA functional, with the D3(BJ) correction for dispersion forces. DFT starts from a learned potential's guess (PET-MAD or PET-OMat) where that lies near the starting structure, and from the starting structure too where the guess goes far. A few collinear magnetic orders are tried wherever a moment survives, and the relaxation keeps the starting symmetry unless such an order lowers it. All this is at 0 K, for perfectly ordered crystals, without zero-point energy, spin–orbit coupling or a Hubbard U. D3 adds an attraction between pairs of atoms, whose strength goes by their elements and their numbers of neighbours. It is used with Becke–Johnson damping and without its three-body term. D4 has one, but its pair terms differ too, since they depend on charges and have other fitted numbers. In the binding between layers, chains or molecules, that difference outweighed the triples in about half of 38 crystals that we compared. For some elements the pairs' strength can change abruptly with the number of neighbours, which put steps of up to 75 meV per atom in the energies of their measured crystals as we scaled the cells. Such steps turned up with Cr, Mn, Fe, Co, Ni, Ge, Mo, Tc, Ru, Pd, In, Sn, W, Re, Tl and Pb, though seldom with some of them."}, "notes": ["The dispersion term of r²SCAN+D3 can change abruptly with an atom's number of neighbours. As we scaled measured crystals' cells, this put steps of up to 75 meV per atom in the energies of some with Mn. We didn't check this crystal or its elements' references for such a step. One could make its cell and energy wrong."], "values": {"volume_Å3_per_atom": 10.66, "density_g_per_cm3": 5.33, "formation_energy_eV_per_atom": -2.011, "band_gap_eV": 1.22, "least_direct_gap_eV": 1.29, "magnetic_order": "antiferromagnetic", "net_spin_moment_μB_per_formula_unit": 0.0, "largest_atomic_spin_moment_μB": 3.23}, "structure": {"origin_choice": 2, "cell": {"a": 5.688, "c": 9.223}, "sites": [["Zn", "4a", 0, 0.75, 0.125], ["Mn", "8d", 0, 0, 0.5], ["O", "16h", 0, 0.0239, 0.2546]], "relaxed_in": "r²SCAN+D3", "starting_structure": "a measured one from the Crystallography Open Database", "before_relaxation": {"space_group": "I4_1/amd", "origin_choice": 2, "cell": {"a": 5.722, "c": 9.236}, "sites": [["Zn", "4a", 0, 0.75, 0.125], ["Mn", "8d", 0, 0, 0.5], ["O", "16h", 0, 0.023, 0.261]]}}, "measured": ["Measured at an unlisted temperature: a = 5.722 Å and c = 9.236 Å (Annales de Chimie, page 301, 1972; COD 9012842). The relaxed volume is 1.3% smaller. In the measured cell, the relaxed fractional coordinates put every atom within 0.06 Å of its measured place."], "notes_on_the_results": {"notes": ["Relaxed ZnMn₂O₄: space group I4_1/amd, 14 atoms in the primitive cell, 10.66 Å³ per atom, 5.33 g/cm³", "Neighbours: Zn has 4 O at 1.96 Å [ZnO₄ tetrahedron, angles 105 to 112°]. Mn has 6 O (4 at 1.92 and 2 at 2.27 Å) [MnO₆ octahedron, uneven bonds, angles 84 to 96°]. O has 3 Mn (2 at 1.92 and 1 at 2.27 Å) and 1 Zn at 1.96 Å. The shortest Mn–Mn distance is 2.84 Å, Zn–Mn 3.38 Å and Zn–Zn 3.66 Å.", "Formation energy: −2.011 eV per atom, from hcp Zn (space group P6_3/mmc), antiferromagnetic δ-Mn (space group Im-3m, not its usual form) and O₂ molecules.", "Magnetism: antiferromagnetic, with no net moment. Spins are opposed in all of the Mn–Mn pairs at 2.84 Å and in half at 3.06 Å. The spins form alternating (110) layers, 2.0 Å apart. The moments within atomic spheres, whose radii are about 0.4 of each atom's shortest bond and so grow with it, are Mn ±3.23, O ±0.05 μB.", "This is the lowest state found from eight collinear starts. On the structure relaxed from parallel spins, rougher runs with fewer k-points give the states these energies in meV per Mn, by the share of Mn–Mn pairs that are opposed: this order (all at 2.85 Å, half at 3.07 Å and all at 5.43 Å), −69; all at 2.85 Å, half at 3.07 Å and none at 5.43 Å, −66; half at 2.85 Å, 3/4 at 3.07 Å and half at 5.43 Å, −47; half at 2.85 Å, half at 3.07 Å and half at 5.43 Å, −40; parallel, 0. With each relaxed and with the full k-points, this state lies 70 meV per Mn below parallel spins. The list leaves out further states, from −36 up.", "This order strains the crystal by up to 0.5%, which is averaged out in the structure above.", "Band gap (r²SCAN+D3): 1.22 eV, indirect, from a point near k = (0.35, 0.35, 0.45) to a point near k = (0.5, 0.5, 0.5). At their nearest, the two edges' k-points lie 0.24 Å⁻¹ apart. The least direct gap is 1.29 eV, at a point near k = (0.5, 0.5, 0.5). Here k is in the reciprocal axes of the conventional cell."]}, "run_times": {"this_calculation": ["r²SCAN+D3 single point, 11 runs (spin-polarised): from 10 s (14 atoms, 75 k-points, light settings) to 24 s (28 atoms, 36 k-points, light settings) on 4 vCPUs (Intel Xeon), summing to 2.9 min.", "r²SCAN+D3 single point, 3 runs (spin-polarised): from 6 s (14 atoms, 245 k-points) to 8 s (28 atoms, 54 k-points, light settings) on 16 vCPUs (AMD EPYC), summing to 22 s.", "r²SCAN+D3 relaxation, 2 runs (14 atoms, spin-polarised, 6 steps): 6 s (75 k-points) and 9 s (5×5×5 k-mesh) on 16 vCPUs.", "r²SCAN+D3 single point with band energies, 2 runs (14 atoms, 245 k-points, spin-polarised): 20 s (bands at 47 k-points) and 21 s (bands at 132 k-points) on 16 vCPUs (Intel Xeon).", "s-dftd3, D3 dispersion energies at several volumes (14 atoms): 1 s on 4 vCPUs (AMD EPYC).", "Together these used 33 vCPU-minutes."]}}